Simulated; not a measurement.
{"formula": "YCuW2O8", "space_group": "P2/c", "property": "orbital make-up of the electronic states", "method": {"name": "r²SCAN, with Löwdin's projections of the states", "program": "our DFT code", "known_error": "In our tests on 61 crystals, our DFT code and VASP agreed within 0.05 eV on a centre and 1 point on a share nine times in ten, but another choice of orbitals often changes a share by 10 to 60% of itself, and typically moves a centre by 0.1 eV, or by 0.3 for an early metal's d and 0.7 for a metal's p."}, "notes": ["Our DFT code projects the states on free atoms' orbitals, made orthogonal by Löwdin's method, and our own script averages over energy, so counts and shares are approximate.", "A shell's centre is the mean energy of the middle 80% of its filled states, over all its element's atoms, and its marks are the means around their 10% and 90% points. Its count includes its share of the bonds, so a formally empty shell has one too.", "What a shell has below the lowest energy that is counted, as in the 2s bands of N, O and F, is left out, so its count can be short.", "Energies are from the valence-band top, and states are counted down to −12 eV. A shell may have gaps between its marks, so its centre is a mean and needn't be a level. Weight in a distant band can pull a mark far out, and the centre too.", "The shares of the highest filled and the lowest empty state are means over any states that are degenerate with them. Those within 0.3 eV can differ, since a flatter band nearby can outweigh that state.", "The rest of the states lies in shells that aren't named, such as most elements' outer s, or in no orbital, as between the atoms. Most metals' empty p shells aren't projected on, so their neighbours' counts and shares take in part of that weight.", "The d shell of Y is wide enough to take in part of the neighbours' states, so its weight in the filled states can be too high.", "These states are calculated without spin–orbit coupling, which would split W 5d.", "The remaining notes are on the crystal's structure and ground state.", "r²SCAN binds monovalent Cu in oxides too weakly against divalent Cu and the metal, by about 0.1 eV for each Cu atom in our test against measurement. So it makes Cu₂O unstable against CuO and Cu, though the real one is stable.", "r²SCAN puts Cu's and Ag's filled d levels too high, so such a compound's gap is typically 0.8 to 1.5 eV too narrow, and can close."], "values": {"filled_shells": {"Y 4d": {"electrons_per_atom": 1.1, "centre_eV": -5.73, "lower_mark_eV": -7.7, "upper_mark_eV": -3.6}, "Cu 3d": {"electrons_per_atom": 9.7, "centre_eV": -0.79, "lower_mark_eV": -2.6, "upper_mark_eV": -0.3}, "W 5d": {"electrons_per_atom": 3.1, "centre_eV": -6.64, "lower_mark_eV": -7.9, "upper_mark_eV": -3.5}, "O 2p": {"electrons_per_atom": 4.9, "centre_eV": -5.12, "lower_mark_eV": -7.5, "upper_mark_eV": -3.4}}, "shares_within_0.3_eV_of_the_valence_band_top_percent": {"Cu 3d": 76, "O 2p": 13, "W 5d": 7, "Y 4d": 1, "the rest": 3}, "shares_within_0.3_eV_of_the_conduction_band_bottom_percent": {"W 5d": 67, "O 2p": 21, "Y 4d": 4, "Cu 3d": 2, "the rest": 6}, "shares_of_the_highest_filled_state_percent": {"Cu 3d": 72, "O 2p": 21, "W 5d": 5, "the rest": 2}, "shares_of_the_lowest_empty_state_percent": {"W 5d": 67, "O 2p": 17, "Y 4d": 6, "Cu 3d": 2, "the rest": 8}}, "structure": {"cell": {"a": 4.982, "b": 5.895, "c": 10.889, "beta": 113.73}, "sites": [["Y", "2e", 0, 0.1869, 0.25], ["Cu", "2f", 0.5, 0.7762, 0.25], ["W", "4g", 0.235, 0.323, 0.9833], ["O", "4g", 0.1502, 0.4164, 0.6138], ["O", "4g", 0.2122, 0.1317, 0.1064], ["O", "4g", 0.2734, 0.1358, 0.8612], ["O", "4g", 0.3498, 0.3869, 0.4067]], "relaxed_in": "r²SCAN", "starting_structure": "a measured one from the Crystallography Open Database"}, "ground_state": {"method": "r²SCAN", "program": "our DFT code", "energy_above_hull_meV_per_atom": 16, "magnetic_order": "none"}, "run_times": {"this_property": ["Our DFT code, r²SCAN single point with density of states (24 atoms, 75 k-points, 660-point k-mesh for the density of states): 51 s on 16 vCPUs (AMD EPYC)."]}}